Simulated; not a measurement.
{"formula": "CuMn3Cr8S16", "space_group": "R3m", "property": "electric field gradients and quadrupole couplings", "method": {"name": "r²SCAN", "program": "dft", "known_error": "In our tests on 74 crystals, none a known magnet or with a U, 83 quadrupole couplings lay typically 10% from the measured ones, but small ones can be far off, and in four salts with nearly degenerate d orbitals Fe's Mössbauer splittings were mostly 1.6 to 3 times too large."}, "notes": ["The gradients are for atoms at rest. Vzz is the tensor's principal value of largest size. A coupling is the size of eQVzz/h, for the isotope's tabulated quadrupole moment Q (Stone, IAEA, INDC(NDS)-0833, 2021). A site's number counts its element's sites in the structure's order.", "The gradients are those of the magnetic state, whose order, uneven filling of the orbitals or slight distortion can give a site a gradient or an asymmetry that the structure's symmetry forbids. Where it makes a site's atoms differ, the largest is given. An NQR line leaves out the hyperfine field of that order, which would split it.", "The remaining notes are on the crystal's structure and ground state.", "Without a U, r²SCAN can turn an insulating sulfide or selenide with moments into a metal, as r²SCAN did GaV₄S₈ in our tests, though most such metals had no gap in HSE06 either.", "r²SCAN can give a metal moments that are too large, or that the real one lacks, and can choose the wrong order."], "caution": "Some of these results are doubtful; see the notes after them.", "structure": {"cell": {"a": 7.116, "c": 34.762}, "sites": [["Cu", "3a", 0, 0, 0.0001], ["Mn", "3a", 0, 0, 0.1248], ["Mn", "3a", 0, 0, 0.4997], ["Mn", "3a", 0, 0, 0.6247], ["Cr", "3a", 0, 0, 0.3141], ["Cr", "3a", 0, 0, 0.8121], ["Cr", "9b", 0.1655, 0.8345, 0.3943], ["Cr", "9b", 0.1654, 0.8346, 0.8969], ["S", "3a", 0, 0, 0.1933], ["S", "3a", 0, 0, 0.4314], ["S", "3a", 0, 0, 0.6922], ["S", "3a", 0, 0, 0.9339], ["S", "9b", 0.1524, 0.8476, 0.7685], ["S", "9b", 0.1523, 0.8477, 0.2696], ["S", "9b", 0.1768, 0.8232, 0.0219], ["S", "9b", 0.1811, 0.8189, 0.5229]], "relaxed_in": "r²SCAN", "starting_structure": "a calculated one from the Materials Project"}, "values": {"sites": {"Cu": {"Vzz_1e21_V_per_m2": 1.45, "asymmetry": 0.0, "Vzz_axis": "along c (towards a neighbouring S)", "isotope": "63Cu", "quadrupole_coupling_size_MHz": 7.72, "highest_NQR_line_MHz": 3.86}, "Mn1": {"Vzz_1e21_V_per_m2": -0.11, "asymmetry": 0.0, "isotope": "55Mn", "quadrupole_coupling_size_MHz": 0.842, "highest_NQR_line_MHz": 0.253}, "Mn2": {"Vzz_1e21_V_per_m2": -0.19, "asymmetry": 0.0, "isotope": "55Mn", "quadrupole_coupling_size_MHz": 1.51, "highest_NQR_line_MHz": 0.454}, "Mn3": {"Vzz_1e21_V_per_m2": 0.45, "asymmetry": 0.0, "isotope": "55Mn", "quadrupole_coupling_size_MHz": 3.57, "highest_NQR_line_MHz": 1.07}, "Cr1": {"Vzz_1e21_V_per_m2": -0.59, "asymmetry": 0.0, "isotope": "53Cr", "quadrupole_coupling_size_MHz": 2.14, "highest_NQR_line_MHz": 1.07}, "Cr2": {"Vzz_1e21_V_per_m2": -0.97, "asymmetry": 0.0, "isotope": "53Cr", "quadrupole_coupling_size_MHz": 3.52, "highest_NQR_line_MHz": 1.76}, "Cr3": {"Vzz_1e21_V_per_m2": -0.9, "asymmetry": 0.35, "isotope": "53Cr", "quadrupole_coupling_size_MHz": 3.25, "highest_NQR_line_MHz": 1.66}, "Cr4": {"Vzz_1e21_V_per_m2": -1.01, "asymmetry": 0.12, "isotope": "53Cr", "quadrupole_coupling_size_MHz": 3.66, "highest_NQR_line_MHz": 1.83}, "S1": {"Vzz_1e21_V_per_m2": 0.79, "asymmetry": 0.0, "isotope": "33S", "quadrupole_coupling_size_MHz": 1.33, "highest_NQR_line_MHz": 0.667}, "S2": {"Vzz_1e21_V_per_m2": 0.82, "asymmetry": 0.0, "isotope": "33S", "quadrupole_coupling_size_MHz": 1.38, "highest_NQR_line_MHz": 0.688}, "S3": {"Vzz_1e21_V_per_m2": 1.02, "asymmetry": 0.0, "isotope": "33S", "quadrupole_coupling_size_MHz": 1.71, "highest_NQR_line_MHz": 0.854}, "S4": {"Vzz_1e21_V_per_m2": 2.13, "asymmetry": 0.0, "isotope": "33S", "quadrupole_coupling_size_MHz": 3.58, "highest_NQR_line_MHz": 1.79}, "S5": {"Vzz_1e21_V_per_m2": 0.77, "asymmetry": 0.07, "isotope": "33S", "quadrupole_coupling_size_MHz": 1.3, "highest_NQR_line_MHz": 0.649}, "S6": {"Vzz_1e21_V_per_m2": 0.56, "asymmetry": 0.55, "isotope": "33S", "quadrupole_coupling_size_MHz": 0.934, "highest_NQR_line_MHz": 0.49}, "S7": {"Vzz_1e21_V_per_m2": 1.36, "asymmetry": 0.19, "isotope": "33S", "quadrupole_coupling_size_MHz": 2.28, "highest_NQR_line_MHz": 1.15}, "S8": {"Vzz_1e21_V_per_m2": 0.81, "asymmetry": 0.4, "isotope": "33S", "quadrupole_coupling_size_MHz": 1.36, "highest_NQR_line_MHz": 0.699}}}, "ground_state": {"method": "r²SCAN", "program": "dft", "energy_above_hull_meV_per_atom": 5, "magnetic_order": "ferromagnetic", "kind_of_order_is_decided_in_this_method": false}, "notes_on_the_results": {"notes": ["At Cu, a coarser mesh of k-points changes the gradient by 6%.", "By Löwdin's projections, Cu's d orbitals hold 9.69 electrons, and dxy + dx²−y² − (dxz + dyz)/2 − dz² is +0.03, with z along the axis of Vzz. These counts move charge from anions to cations, so they compare only between sites with like neighbours, and to about 0.03 electron. A positive imbalance makes Vzz more positive, but uneven p orbitals, which aren't counted, often outweigh it.", "At Mn1, Mn2, Mn3, Cr1, Cr2, Cr3, Cr4, S1, S2, S3, S4, S5, S6, S7 and S8, a coarser mesh of k-points may change the gradient by up to a quarter, or by 0.04 × 10²¹ V/m² where it is small.", "The remaining notes are on the crystal's structure and ground state.", "The magnetic order is undecided, since the lowest states are too close to rank with confidence.", "The Mn ions lie on a symmetry axis and, by a rough count from the net moment, may have their d level partly filled, and no run started from a Jahn–Teller distortion that alternates from ion to ion. So r²SCAN could have missed a gap that needs such a distortion, or an order of the orbitals or charges.", "The ground state's Fermi level lies about 0.2 eV below a gap of about 1.0 eV, with 1 hole between them for every 28 atoms."]}, "run_times": {"this_property": ["r²SCAN single point with electric field gradients, 2 runs (28 atoms, spin-polarised): 90 s (108 k-points) and 2.4 min (242 k-points) on 16 vCPUs (AMD EPYC).", "r²SCAN single point (28 atoms, 196 k-points, spin-polarised): 2.5 min on 16 vCPUs (AMD EPYC).", "Together these used 1.7 vCPU-hours."]}}